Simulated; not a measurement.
{"formula": "AuSe", "space_group": "C2/m", "property": "relaxed structure and ground state", "method": {"name": "optB88-vdW", "program": "VASP 6.6.1", "in_general": "The crystal is relaxed with density functional theory in VASP, a plane-wave PAW code, using optB88-vdW, a nonlocal van der Waals functional, with spin. DFT starts from a learned potential's guess (PET-MAD or PET-OMat) where that lies near the starting structure, and from the starting structure too where the guess goes far. A few collinear magnetic orders are tried wherever a moment survives, and the relaxation keeps the starting symmetry unless such an order lowers it. All this is at 0 K, for perfectly ordered crystals, without zero-point energy, spin–orbit coupling or a Hubbard U. VASP gives the energies, forces and stresses, and our own optimiser moves the atoms and the cell, with the stress corrected for the finite cutoff.", "caveats": ["Another known form has the same space group, so a measurement may be of that."]}, "structure": {"cell": {"a": 8.252, "b": 3.761, "c": 6.5, "beta": 106.8}, "sites": [["Au", "2a", 0, 0, 0], ["Au", "2d", 0, 0.5, 0.5], ["Se", "4i", 0.1618, 0, 0.7343]], "relaxed_in": "optB88-vdW", "starting_structure": "a measured one from the Crystallography Open Database", "before_relaxation": {"space_group": "C2/m", "cell": {"a": 8.355, "b": 3.663, "c": 6.262, "beta": 106.03}, "sites": [["Au", "2a", 0, 0, 0], ["Au", "2d", 0, 0.5, 0.5], ["Se", "4i", 0.162, 0, 0.732]]}}, "values": {"volume_Å3_per_atom": 24.14, "density_g_per_cm3": 9.49, "formation_energy_eV_per_atom": -0.079, "band_gap_eV": 0.0, "magnetic_order": "none"}, "measured": ["Measured at an unlisted temperature: a = 8.355 Å, b = 3.663 Å, c = 6.262 Å and β = 106.03° (Rabenau and Schulz, Journal of the Less Common Metals, 1976; COD 1510294). The relaxed volume is 4.8% larger. In the measured cell, the relaxed fractional coordinates put every atom within 0.02 Å of its measured place."], "notes_on_the_results": {"notes": ["Relaxed AuSe: space group C2/m, 4 atoms in the primitive cell, 24.14 Å³ per atom, 9.49 g/cm³", "Neighbours: Au1 has 6 Se (2 at 2.47 and 4 at 3.39 Å, the nearest two 180° apart). Au2 has 4 Se at 2.54 Å [AuSe₄ square, angles 85 to 95°]. Se has 5 Au (1 at 2.47, 2 at 2.54 and 2 at 3.39 Å). The shortest Au–Au distance is 3.75 Å.", "The strongest bonds, judged by their lengths, form layers, and the shortest contact between those is Au–Se at 3.39 Å.", "Formation energy: −0.079 eV per atom, from fcc Au (space group Fm-3m) and trigonal Se (space group P3_121).", "Magnetism: no moments. No lower state came from starting with parallel spins.", "Band gap (optB88-vdW): none, as the valence and conduction bands overlap, by at least 0.31 eV. The density of states at the Fermi level, averaged over about 0.1 eV, is 0.10 per eV per atom."]}, "run_times": {"this_calculation": ["VASP, optB88-vdW single point, 3 runs (4 atoms, light settings): from 31 s (50 k-points, spin-polarised) to 55 s (240 k-points, spin-polarised) on 16 vCPUs (Intel Xeon), summing to 2.1 min.", "The learned potential PET-OMat, finite-difference Hessian to precondition DFT's relaxation, 3 runs (4 atoms): 9 s each on 4 vCPUs (AMD EPYC), summing to 27 s.", "VASP, optB88-vdW relaxation, 3 runs (4 atoms): from 1.9 min (98 k-points, 5 steps) to 5.1 min (1,152 k-points, 3 steps) on 16 vCPUs (Intel Xeon), summing to 9.0 min.", "VASP, optB88-vdW single point with band energies (4 atoms, 480 k-points, bands at 1,548 k-points): 4.8 min on 16 vCPUs (Intel Xeon).", "Together these used 4.3 vCPU-hours."]}}